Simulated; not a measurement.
{"formula": "Rb6SnBr8", "space_group": "R-3", "property": "Bader charges", "method": {"name": "r²SCAN+rVV10, with Bader's analysis of the density", "program": "our DFT code", "known_error": "In our tests on over 100 crystals, our DFT code's and VASP's mean charges of an element differed by 0.01 e in the median, and by about 0.3 e at most, in perchlorates, where our DFT code's match a calculation with all the electrons."}, "notes": ["Sites are numbered by element in the order of the structure's list, and are given only where an element's atoms differ by 0.05 e or more.", "A Bader charge is not an oxidation state: in a salt it's usually smaller, and in an alloy it also counts how the atoms share the space.", "Our own script averages the atoms' charges, and gives any maximum of the density on a bond between two like atoms of a non-metal or metalloid to those atoms.", "The values leave out spin–orbit coupling.", "The remaining notes are on the crystal's structure and ground state.", "The gap of a halide in r²SCAN+rVV10 is typically 25 to 35% too narrow, by our tests.", "With spin–orbit coupling a gap in r²SCAN+rVV10 is usually too narrow, so it needn't be nearer the real one than the gap without."], "values": {"mean_charges_e": {"Rb": 0.84, "Sn": 1.17, "Br": -0.78}, "charges_of_unlike_sites_e": {"Br1": -0.84, "Br2": -0.76}, "mean_basin_volumes_Å3": {"Rb": 28.3, "Sn": 23.4, "Br": 42.9}}, "structure": {"cell": {"a": 9.936, "c": 19.944}, "sites": [["Rb", "18f", 0.0158, 0.4034, 0.9206], ["Sn", "3a", 0, 0, 0], ["Br", "6c", 0, 0, 0.3422], ["Br", "18f", 0.0084, 0.2518, 0.0853]], "relaxed_in": "r²SCAN+rVV10", "starting_structure": "a calculated one from the Alexandria database"}, "ground_state": {"method": "r²SCAN+rVV10", "program": "our DFT code", "energy_above_hull_meV_per_atom": 27, "magnetic_order": "none"}, "notes_on_the_results": {"notes": ["The basins leave out 6% of the cell, where the density is under 0.001 electrons per bohr³."]}, "run_times": {"this_property": ["Our DFT code, r²SCAN+rVV10 single point with Bader charges (15 atoms, 80 k-points): 6 s on 16 vCPUs (AMD EPYC)."]}}